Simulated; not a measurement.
{"series": "ZrO2 with 2 X on cation sites, in a cell of 32 formula units, stress-free", "what_changes": "the element X", "about": "These values are gathered from the members' own records, and the series may have further members that aren't given here. A pair of members is compared in the methods that have both. The methods disagree on it if two put it in opposite orders, each by more than any stated margin, and it's otherwise too close to tell if one is within that margin. Signs are counted likewise. A percentage is null where the mean size is within the margin. Agreement between methods doesn't show that they're right.", "quantities": [{"quantity": "the monoclinic (P2₁/c) phase's energy over the polar phase's, in meV per formula unit", "methods_and_checks": ["DFT, from structures that the learned potential PET-MAD proposed. Each semilocal functional has its own relaxations, and any other method is a single point on those of r²SCAN+rVV10. The nearest checks against measurements follow, for r²SCAN+rVV10. The tetragonal phase's energy over the monoclinic's at 0 K, against the heats of that change in hot HfO2 and ZrO2: 28% too high on 2 values (mark 30%); the change is 98% off. This missed our marks. Whether the dopants with which one lab found a high remanent polarisation (Y, La, Sr, Ba, Nd, Sm and Er) favour polar over monoclinic HfO2, at 6.25%, more than those with a low one (Al, Ga, In, Mg, Co and Ni): 42 of 42 pairs go the right way. This met our marks. The order within either group wasn't tested. Which way HfO2's phases move with more Y, Sr, Ba, Mg or Ce, against experiment: 5 of 6 go the right way. This met our marks. The wrong one is Mg's."], "members": [{"member": "Si", "r²SCAN+rVV10": -27.8, "r²SCAN": -43.4, "PBEsol": -41.5, "LDA": -29.1, "HSE06": -57.2}, {"member": "Ge", "r²SCAN+rVV10": -28.2, "r²SCAN": -42.4, "PBEsol": -45.9, "LDA": -34.7, "HSE06": -55.8}, {"member": "Ce", "r²SCAN+rVV10": -20.3, "r²SCAN": -36.8, "PBEsol": -39.4, "LDA": -25.1, "HSE06": -49.5}, {"member": "Ti", "r²SCAN+rVV10": -37.0, "r²SCAN": -52.2, "PBEsol": -55.8, "LDA": -43.2, "HSE06": -64.2}, {"member": "Sn", "r²SCAN+rVV10": -29.9, "r²SCAN": -45.8, "PBEsol": -47.5, "LDA": -34.6, "HSE06": -57.7}, {"member": "C", "r²SCAN+rVV10": -36.4, "r²SCAN": -52.7, "PBEsol": -53.9, "LDA": -40.5, "HSE06": -68.6}, {"member": "Te", "r²SCAN+rVV10": -34.5, "r²SCAN": -51.9, "PBEsol": -53.3, "LDA": -40.2, "HSE06": -67.1}], "agreement": {"margin": 2.0, "all methods": {"on_each_member's_sign": {"agree": 7, "disagree": 0}, "on_each_pair's_order": {"agree": 15, "disagree": 2, "too_close_to_tell": 4}}, "r²SCAN against r²SCAN+rVV10": {"on_each_member's_sign": {"agree": 7, "disagree": 0}, "on_each_pair's_order": {"agree": 16, "disagree": 0, "too_close_to_tell": 5}, "mean_difference": -15.9, "mean_absolute_difference_as_percent_of_the_mean_size": 51.9, "mean_absolute_difference_in_changes_between_members_as_percent_of_their_mean_size": 17.5}, "PBEsol against r²SCAN+rVV10": {"on_each_member's_sign": {"agree": 7, "disagree": 0}, "on_each_pair's_order": {"agree": 17, "disagree": 0, "too_close_to_tell": 4}, "mean_difference": -17.6, "mean_absolute_difference_as_percent_of_the_mean_size": 57.5, "mean_absolute_difference_in_changes_between_members_as_percent_of_their_mean_size": 27.2}, "LDA against r²SCAN+rVV10": {"on_each_member's_sign": {"agree": 7, "disagree": 0}, "on_each_pair's_order": {"agree": 17, "disagree": 0, "too_close_to_tell": 4}, "mean_difference": -4.76, "mean_absolute_difference_as_percent_of_the_mean_size": 15.6, "mean_absolute_difference_in_changes_between_members_as_percent_of_their_mean_size": 28.3}, "HSE06 against r²SCAN+rVV10": {"on_each_member's_sign": {"agree": 7, "disagree": 0}, "on_each_pair's_order": {"agree": 15, "disagree": 1, "too_close_to_tell": 5}, "mean_difference": -29.4, "mean_absolute_difference_as_percent_of_the_mean_size": 96.2, "mean_absolute_difference_in_changes_between_members_as_percent_of_their_mean_size": 36.7}}}, {"quantity": "the tetragonal (P4₂/nmc) phase's energy over the polar phase's, in meV per formula unit", "methods_and_checks": ["DFT, from structures that the learned potential PET-MAD proposed. Each semilocal functional has its own relaxations, and any other method is a single point on those of r²SCAN+rVV10. The nearest checks against measurements follow, for r²SCAN+rVV10. The tetragonal phase's energy over the monoclinic's at 0 K, against the heats of that change in hot HfO2 and ZrO2: 28% too high on 2 values (mark 30%); the change is 98% off. This missed our marks. Whether the dopants with which one lab found a high remanent polarisation (Y, La, Sr, Ba, Nd, Sm and Er) favour polar over monoclinic HfO2, at 6.25%, more than those with a low one (Al, Ga, In, Mg, Co and Ni): 42 of 42 pairs go the right way. This met our marks. The order within either group wasn't tested. Which way HfO2's phases move with more Y, Sr, Ba, Mg or Ce, against experiment: 5 of 6 go the right way. This met our marks. The wrong one is Mg's."], "members": [{"member": "Si", "r²SCAN+rVV10": -41.4, "r²SCAN": -35.0, "PBEsol": -33.2, "LDA": -49.7, "HSE06": -31.5}, {"member": "Ge", "r²SCAN+rVV10": -19.9, "r²SCAN": -14.9, "PBEsol": -15.5, "LDA": -33.2, "HSE06": -13.5}, {"member": "Ce", "r²SCAN+rVV10": 16.4, "r²SCAN": 21.1, "PBEsol": 14.2, "LDA": -3.9, "HSE06": 22.5}, {"member": "Ti", "r²SCAN+rVV10": 17.7, "r²SCAN": 19.3, "PBEsol": 18.9, "LDA": 7.2, "HSE06": 19.8}, {"member": "Sn", "r²SCAN+rVV10": 25.2, "r²SCAN": 27.6, "PBEsol": 23.6, "LDA": 9.5, "HSE06": 28.1}, {"member": "C", "note": "Its own record lists a doubt. The cell that is listed as tetragonal is so only on average. It has distorted with the cell's own period, and only 40% of the Hf and Zr that could have eight bonds keep them. An undistorted tetragonal phase would lie higher.", "r²SCAN+rVV10": 7.8, "r²SCAN": 9.6, "PBEsol": 9.4, "LDA": 2.8, "HSE06": 9.7}, {"member": "Te", "r²SCAN+rVV10": 47.5, "r²SCAN": 48.5, "PBEsol": 43.0, "LDA": 28.3, "HSE06": 49.9}], "agreement": {"margin": 2.0, "all methods": {"on_each_member's_sign": {"agree": 6, "disagree": 1}, "on_each_pair's_order": {"agree": 19, "disagree": 2}}, "r²SCAN against r²SCAN+rVV10": {"on_each_member's_sign": {"agree": 7, "disagree": 0}, "on_each_pair's_order": {"agree": 20, "disagree": 0, "too_close_to_tell": 1}, "mean_difference": 3.27, "mean_absolute_difference_as_percent_of_the_mean_size": 13.0, "mean_absolute_difference_in_changes_between_members_as_percent_of_their_mean_size": 7.1}, "PBEsol against r²SCAN+rVV10": {"on_each_member's_sign": {"agree": 7, "disagree": 0}, "on_each_pair's_order": {"agree": 20, "disagree": 0, "too_close_to_tell": 1}, "mean_difference": 1.01, "mean_absolute_difference_as_percent_of_the_mean_size": 13.5, "mean_absolute_difference_in_changes_between_members_as_percent_of_their_mean_size": 14.9}, "LDA against r²SCAN+rVV10": {"on_each_member's_sign": {"agree": 6, "disagree": 1}, "on_each_pair's_order": {"agree": 19, "disagree": 1, "too_close_to_tell": 1}, "mean_difference": -13.2, "mean_absolute_difference_as_percent_of_the_mean_size": 52.5, "mean_absolute_difference_in_changes_between_members_as_percent_of_their_mean_size": 19.9}, "HSE06 against r²SCAN+rVV10": {"on_each_member's_sign": {"agree": 7, "disagree": 0}, "on_each_pair's_order": {"agree": 20, "disagree": 0, "too_close_to_tell": 1}, "mean_difference": 4.53, "mean_absolute_difference_as_percent_of_the_mean_size": 18.0, "mean_absolute_difference_in_changes_between_members_as_percent_of_their_mean_size": 9.9}}}, {"quantity": "the polar phase's gap, in eV", "methods_and_checks": ["DFT, from structures that the learned potential PET-MAD proposed. Each semilocal functional has its own relaxations, and any other method is a single point on those of r²SCAN+rVV10. The gap counts a defect's level. The nearest checks against measurements follow. The HSE06 gap, against a film of Hf0.5Zr0.5O2: 6% too high on 1 value (mark 10%). This met our marks."], "members": [{"member": "Si", "r²SCAN+rVV10": 4.29, "r²SCAN": 4.33, "PBEsol": 3.78, "LDA": 3.77, "HSE06": 5.43}, {"member": "Ge", "r²SCAN+rVV10": 4.31, "r²SCAN": 4.34, "PBEsol": 3.66, "LDA": 3.67, "HSE06": 5.44}, {"member": "Ce", "r²SCAN+rVV10": 2.38, "r²SCAN": 2.33, "PBEsol": 2.1, "LDA": 2.15, "HSE06": 3.99}, {"member": "Ti", "r²SCAN+rVV10": 3.42, "r²SCAN": 3.43, "PBEsol": 3.03, "LDA": 3.05, "HSE06": 4.69}, {"member": "Sn", "r²SCAN+rVV10": 4.2, "r²SCAN": 4.2, "PBEsol": 3.55, "LDA": 3.6, "HSE06": 5.29}, {"member": "C", "r²SCAN+rVV10": 4.14, "r²SCAN": 4.16, "PBEsol": 3.61, "LDA": 3.58, "HSE06": 5.27}, {"member": "Te", "r²SCAN+rVV10": 3.54, "r²SCAN": 3.58, "PBEsol": 3.15, "LDA": 3.12, "HSE06": 4.43}], "agreement": {"margin": 0.03, "all methods": {"on_each_member's_sign": {"agree": 7, "disagree": 0}, "on_each_pair's_order": {"agree": 18, "disagree": 2, "too_close_to_tell": 1}}, "r²SCAN against r²SCAN+rVV10": {"on_each_member's_sign": {"agree": 7, "disagree": 0}, "on_each_pair's_order": {"agree": 20, "disagree": 0, "too_close_to_tell": 1}, "mean_difference": 0.0129, "mean_absolute_difference_as_percent_of_the_mean_size": 0.7, "mean_absolute_difference_in_changes_between_members_as_percent_of_their_mean_size": 4.5}, "PBEsol against r²SCAN+rVV10": {"on_each_member's_sign": {"agree": 7, "disagree": 0}, "on_each_pair's_order": {"agree": 19, "disagree": 1, "too_close_to_tell": 1}, "mean_difference": -0.486, "mean_absolute_difference_as_percent_of_the_mean_size": 12.9, "mean_absolute_difference_in_changes_between_members_as_percent_of_their_mean_size": 21.6}, "LDA against r²SCAN+rVV10": {"on_each_member's_sign": {"agree": 7, "disagree": 0}, "on_each_pair's_order": {"agree": 19, "disagree": 0, "too_close_to_tell": 2}, "mean_difference": -0.477, "mean_absolute_difference_as_percent_of_the_mean_size": 12.7, "mean_absolute_difference_in_changes_between_members_as_percent_of_their_mean_size": 22.3}, "HSE06 against r²SCAN+rVV10": {"on_each_member's_sign": {"agree": 7, "disagree": 0}, "on_each_pair's_order": {"agree": 18, "disagree": 1, "too_close_to_tell": 2}, "mean_difference": 1.18, "mean_absolute_difference_as_percent_of_the_mean_size": 31.4, "mean_absolute_difference_in_changes_between_members_as_percent_of_their_mean_size": 30.9}}}, {"quantity": "the barrier to uniform reversal by the tetragonal structure, in meV per formula unit", "methods_and_checks": ["DFT, from structures that the learned potential PET-MAD proposed. Each semilocal functional has its own relaxations, and any other method is a single point on those of r²SCAN+rVV10. A barrier is its top over the starting state, so it leaves out the larger climb from any lower structure on the way. Barriers have no measured values. The nearest checks against measurements follow, for r²SCAN+rVV10. The steepest slope of a uniform reversal's energy against its polarisation, on the route where it's least, against the coercive fields along c of (111) HfO2 films with Ce, Y or Zr: 7.7 times as large on 5 values (mark 50%). This missed our marks. Films switch by nuclei and moving walls."], "members": [{"member": "Si", "note": "No value, as the reversed state relaxed to a structure nearer to the tetragonal phase."}, {"member": "Ge", "note": "Its own record lists a doubt. In r²SCAN+rVV10 the band by the tetragonal structure passes through a structure 20 meV per formula unit below both polar states. The barrier that is given counts from the start, and the climb out of that structure is larger.", "r²SCAN+rVV10": 19.2, "r²SCAN": 17.3, "PBEsol": 20.8, "LDA": 22.0, "HSE06": 16.9}, {"member": "Ce", "r²SCAN+rVV10": 33.1, "r²SCAN": 32.5, "PBEsol": 31.5, "LDA": 27.9, "HSE06": 32.2}, {"member": "Ti", "r²SCAN+rVV10": 37.7, "r²SCAN": 36.2, "PBEsol": 37.9, "LDA": 38.3, "HSE06": 35.2}, {"member": "Sn", "r²SCAN+rVV10": 39.7, "r²SCAN": 38.4, "PBEsol": 37.9, "LDA": 35.9, "HSE06": 37.7}, {"member": "C", "r²SCAN+rVV10": 102.9, "r²SCAN": 103.4, "PBEsol": 104.7, "LDA": 99.9, "HSE06": 108.8}, {"member": "Te", "r²SCAN+rVV10": 60.0, "r²SCAN": 57.9, "PBEsol": 54.3, "LDA": 50.5, "HSE06": 57.0}], "agreement": {"margin": 2.0, "all methods": {"on_each_member's_sign": {"agree": 6, "disagree": 0}, "on_each_pair's_order": {"agree": 14, "disagree": 1}}, "r²SCAN against r²SCAN+rVV10": {"on_each_member's_sign": {"agree": 6, "disagree": 0}, "on_each_pair's_order": {"agree": 14, "disagree": 0, "too_close_to_tell": 1}, "mean_difference": -1.15, "mean_absolute_difference_as_percent_of_the_mean_size": 2.7, "mean_absolute_difference_in_changes_between_members_as_percent_of_their_mean_size": 3.4}, "PBEsol against r²SCAN+rVV10": {"on_each_member's_sign": {"agree": 6, "disagree": 0}, "on_each_pair's_order": {"agree": 14, "disagree": 0, "too_close_to_tell": 1}, "mean_difference": -0.917, "mean_absolute_difference_as_percent_of_the_mean_size": 4.3, "mean_absolute_difference_in_changes_between_members_as_percent_of_their_mean_size": 9.9}, "LDA against r²SCAN+rVV10": {"on_each_member's_sign": {"agree": 6, "disagree": 0}, "on_each_pair's_order": {"agree": 14, "disagree": 0, "too_close_to_tell": 1}, "mean_difference": -3.02, "mean_absolute_difference_as_percent_of_the_mean_size": 8.5, "mean_absolute_difference_in_changes_between_members_as_percent_of_their_mean_size": 15.9}, "HSE06 against r²SCAN+rVV10": {"on_each_member's_sign": {"agree": 6, "disagree": 0}, "on_each_pair's_order": {"agree": 14, "disagree": 0, "too_close_to_tell": 1}, "mean_difference": -0.8, "mean_absolute_difference_as_percent_of_the_mean_size": 5.7, "mean_absolute_difference_in_changes_between_members_as_percent_of_their_mean_size": 9.9}}}, {"quantity": "the barrier to uniform reversal across the cation planes, in meV per formula unit", "methods_and_checks": ["DFT, from structures that the learned potential PET-MAD proposed. Each semilocal functional has its own relaxations, and any other method is a single point on those of r²SCAN+rVV10. A barrier is its top over the starting state, so it leaves out the larger climb from any lower structure on the way. Barriers have no measured values. The nearest checks against measurements follow, for r²SCAN+rVV10. The steepest slope of a uniform reversal's energy against its polarisation, on the route where it's least, against the coercive fields along c of (111) HfO2 films with Ce, Y or Zr: 7.7 times as large on 5 values (mark 50%). This missed our marks. Films switch by nuclei and moving walls."], "members": [{"member": "Si", "r²SCAN+rVV10": 168.3, "r²SCAN": 180.4, "PBEsol": 169.5, "LDA": 166.3, "HSE06": 198.9}, {"member": "Ge", "r²SCAN+rVV10": 143.3, "r²SCAN": 160.8, "PBEsol": 143.2, "LDA": 134.9, "HSE06": 183.6}, {"member": "Ce", "r²SCAN+rVV10": 129.2, "r²SCAN": 142.1, "PBEsol": 134.6, "LDA": 131.5, "HSE06": 162.8}, {"member": "Ti", "r²SCAN+rVV10": 117.3, "r²SCAN": 131.1, "PBEsol": 121.5, "LDA": 117.1, "HSE06": 150.4}, {"member": "Sn", "r²SCAN+rVV10": 129.5, "r²SCAN": 143.6, "PBEsol": 134.8, "LDA": 130.1, "HSE06": 164.3}, {"member": "C", "r²SCAN+rVV10": 194.6, "r²SCAN": 199.9, "PBEsol": 197.8, "LDA": 207.4, "HSE06": 221.3}, {"member": "Te", "r²SCAN+rVV10": 145.7, "r²SCAN": 155.1, "PBEsol": 146.1, "LDA": 145.3, "HSE06": 173.5}], "agreement": {"margin": 2.0, "all methods": {"on_each_member's_sign": {"agree": 7, "disagree": 0}, "on_each_pair's_order": {"agree": 19, "disagree": 1, "too_close_to_tell": 1}}, "r²SCAN against r²SCAN+rVV10": {"on_each_member's_sign": {"agree": 7, "disagree": 0}, "on_each_pair's_order": {"agree": 19, "disagree": 1, "too_close_to_tell": 1}, "mean_difference": 12.2, "mean_absolute_difference_as_percent_of_the_mean_size": 8.3, "mean_absolute_difference_in_changes_between_members_as_percent_of_their_mean_size": 14.6}, "PBEsol against r²SCAN+rVV10": {"on_each_member's_sign": {"agree": 7, "disagree": 0}, "on_each_pair's_order": {"agree": 20, "disagree": 0, "too_close_to_tell": 1}, "mean_difference": 2.8, "mean_absolute_difference_as_percent_of_the_mean_size": 1.9, "mean_absolute_difference_in_changes_between_members_as_percent_of_their_mean_size": 9.0}, "LDA against r²SCAN+rVV10": {"on_each_member's_sign": {"agree": 7, "disagree": 0}, "on_each_pair's_order": {"agree": 20, "disagree": 0, "too_close_to_tell": 1}, "mean_difference": 0.671, "mean_absolute_difference_as_percent_of_the_mean_size": 2.6, "mean_absolute_difference_in_changes_between_members_as_percent_of_their_mean_size": 22.4}, "HSE06 against r²SCAN+rVV10": {"on_each_member's_sign": {"agree": 7, "disagree": 0}, "on_each_pair's_order": {"agree": 19, "disagree": 1, "too_close_to_tell": 1}, "mean_difference": 32.4, "mean_absolute_difference_as_percent_of_the_mean_size": 22.1, "mean_absolute_difference_in_changes_between_members_as_percent_of_their_mean_size": 17.7}}}, {"quantity": "the barrier on the lowest free path found, in meV per formula unit", "methods_and_checks": ["DFT, from structures that the learned potential PET-MAD proposed. Each semilocal functional has its own relaxations, and any other method is a single point on those of r²SCAN+rVV10. A barrier is its top over the starting state, so it leaves out the larger climb from any lower structure on the way. On a free path the rows of atoms needn't reverse in step, so its barrier depends on the cell's size. The main method is r²SCAN+rVV10. The other methods have only the saddle that is highest in the main one. Barriers have no measured values. The nearest checks against measurements follow, for r²SCAN+rVV10. The steepest slope of a uniform reversal's energy against its polarisation, on the route where it's least, against the coercive fields along c of (111) HfO2 films with Ce, Y or Zr: 7.7 times as large on 5 values (mark 50%). This missed our marks. Films switch by nuclei and moving walls."], "members": [{"member": "Si", "note": "Not every route had a reversed state to search towards. Its own record lists a doubt. In PET-MAD the free path passes through a structure 32 meV per formula unit below both polar states. The barrier that is given counts from the start, and the climb out of that structure is larger.", "r²SCAN+rVV10": 4.4, "r²SCAN": 3.9, "PBEsol": 5.7, "LDA": 1.0, "HSE06": 4.5}, {"member": "Ge", "note": "Its own record lists a doubt. In PET-MAD the free path passes through a structure 14 meV per formula unit below both polar states. The barrier that is given counts from the start, and the climb out of that structure is larger.", "r²SCAN+rVV10": 4.8, "r²SCAN": 4.6, "PBEsol": 7.7, "LDA": 5.5, "HSE06": 4.7}, {"member": "Ce", "r²SCAN+rVV10": 31.3, "r²SCAN": 30.8, "PBEsol": 29.8, "LDA": 25.8, "HSE06": 30.6}, {"member": "Ti", "note": "Its own record lists a doubt. The free path's top lies at 2.16 eV a cell in PET-MAD and 0.92 in r²SCAN+rVV10, where an atom has moved 0.48 Å from the path. So the search is a poor guide here, and it wasn't tested that this saddle still joins the two states.", "r²SCAN+rVV10": 28.7, "r²SCAN": 26.1, "PBEsol": 30.2, "LDA": 30.6, "HSE06": 24.6}, {"member": "Sn", "note": "Its own record lists a doubt. The free path's top lies at 2.15 eV a cell in PET-MAD and 1.10 in r²SCAN+rVV10, where an atom has moved 0.52 Å from the path. So the search is a poor guide here, and it wasn't tested that this saddle still joins the two states.", "r²SCAN+rVV10": 34.4, "r²SCAN": 32.4, "PBEsol": 34.3, "LDA": 33.0, "HSE06": 31.3}, {"member": "C", "note": "Not every route had a reversed state to search towards. Its own record lists a doubt. On the free path HSE06 has only a point at the r²SCAN+rVV10 top, and is much lower there. Its own top may lie elsewhere on that path and be higher.", "r²SCAN+rVV10": 60.3, "r²SCAN": 45.5, "PBEsol": 41.6, "LDA": 58.3, "HSE06": 39.7}, {"member": "Te", "r²SCAN+rVV10": 49.4, "r²SCAN": 52.4, "PBEsol": 48.9, "LDA": 49.7, "HSE06": 57.8}], "agreement": {"margin": 2.0, "all methods": {"on_each_member's_sign": {"agree": 6, "disagree": 0, "too_close_to_tell": 1}, "on_each_pair's_order": {"agree": 17, "disagree": 2, "too_close_to_tell": 2}}, "r²SCAN against r²SCAN+rVV10": {"on_each_member's_sign": {"agree": 7, "disagree": 0}, "on_each_pair's_order": {"agree": 18, "disagree": 1, "too_close_to_tell": 2}, "mean_difference": -2.51, "mean_absolute_difference_as_percent_of_the_mean_size": 11.1, "mean_absolute_difference_in_changes_between_members_as_percent_of_their_mean_size": 22.7}, "PBEsol against r²SCAN+rVV10": {"on_each_member's_sign": {"agree": 7, "disagree": 0}, "on_each_pair's_order": {"agree": 18, "disagree": 1, "too_close_to_tell": 2}, "mean_difference": -2.16, "mean_absolute_difference_as_percent_of_the_mean_size": 12.4, "mean_absolute_difference_in_changes_between_members_as_percent_of_their_mean_size": 27.6}, "LDA against r²SCAN+rVV10": {"on_each_member's_sign": {"agree": 6, "disagree": 0, "too_close_to_tell": 1}, "on_each_pair's_order": {"agree": 19, "disagree": 1, "too_close_to_tell": 1}, "mean_difference": -1.34, "mean_absolute_difference_as_percent_of_the_mean_size": 7.1, "mean_absolute_difference_in_changes_between_members_as_percent_of_their_mean_size": 12.5}, "HSE06 against r²SCAN+rVV10": {"on_each_member's_sign": {"agree": 7, "disagree": 0}, "on_each_pair's_order": {"agree": 18, "disagree": 1, "too_close_to_tell": 2}, "mean_difference": -2.87, "mean_absolute_difference_as_percent_of_the_mean_size": 17.4, "mean_absolute_difference_in_changes_between_members_as_percent_of_their_mean_size": 37.5}}}, {"quantity": "the polarisation that reverses by the tetragonal structure, in μC/cm²", "methods_and_checks": ["DFT, from structures that the learned potential PET-MAD proposed. Each semilocal functional has its own relaxations, and any other method is a single point on those of r²SCAN+rVV10. The nearest checks against measurements follow, for r²SCAN+rVV10. The polarisation by the tetragonal route, against spontaneous ones inferred from Y-doped HfO2 films: 12% off on 3 values (mark 20%). This met our marks. That polarisation, against √3 times the remanent one of (111) HfO2 films with Ce, Y or Zr: 2.1 times as large on 5 values (mark 20%); the changes are 46% off; 2 of 2 go the right way. This missed our marks. A remanent value counts only the part of a film that is polar and switches."], "members": [{"member": "Si", "note": "No value, as the reversed state relaxed to a structure nearer to the tetragonal phase."}, {"member": "Ge", "r²SCAN+rVV10": 43.6, "r²SCAN": 40.7, "PBEsol": 45.3, "LDA": 48.0}, {"member": "Ce", "r²SCAN+rVV10": 51.0, "r²SCAN": 48.9, "PBEsol": 51.5, "LDA": 53.2}, {"member": "Ti", "r²SCAN+rVV10": 52.8, "r²SCAN": 49.4, "PBEsol": 53.9, "LDA": 56.8}, {"member": "Sn", "r²SCAN+rVV10": 51.8, "r²SCAN": 48.8, "PBEsol": 52.5, "LDA": 54.9}, {"member": "C", "r²SCAN+rVV10": 49.7, "r²SCAN": 48.2, "PBEsol": 50.3, "LDA": 51.7}, {"member": "Te", "r²SCAN+rVV10": 49.8, "r²SCAN": 47.9, "PBEsol": 50.5, "LDA": 52.4}], "agreement": {"margin": 0.3, "all methods": {"on_each_member's_sign": {"agree": 6, "disagree": 0}, "on_each_pair's_order": {"agree": 13, "disagree": 0, "too_close_to_tell": 2}}, "r²SCAN against r²SCAN+rVV10": {"on_each_member's_sign": {"agree": 6, "disagree": 0}, "on_each_pair's_order": {"agree": 13, "disagree": 0, "too_close_to_tell": 2}, "mean_difference": -2.47, "mean_absolute_difference_as_percent_of_the_mean_size": 5.0, "mean_absolute_difference_in_changes_between_members_as_percent_of_their_mean_size": 25.4}, "PBEsol against r²SCAN+rVV10": {"on_each_member's_sign": {"agree": 6, "disagree": 0}, "on_each_pair's_order": {"agree": 14, "disagree": 0, "too_close_to_tell": 1}, "mean_difference": 0.883, "mean_absolute_difference_as_percent_of_the_mean_size": 1.8, "mean_absolute_difference_in_changes_between_members_as_percent_of_their_mean_size": 14.0}, "LDA against r²SCAN+rVV10": {"on_each_member's_sign": {"agree": 6, "disagree": 0}, "on_each_pair's_order": {"agree": 14, "disagree": 0, "too_close_to_tell": 1}, "mean_difference": 3.05, "mean_absolute_difference_as_percent_of_the_mean_size": 6.1, "mean_absolute_difference_in_changes_between_members_as_percent_of_their_mean_size": 33.5}}}, {"quantity": "the polarisation that reverses across the cation planes, in μC/cm²", "methods_and_checks": ["DFT, from structures that the learned potential PET-MAD proposed. Each semilocal functional has its own relaxations, and any other method is a single point on those of r²SCAN+rVV10. The nearest checks against measurements follow, for r²SCAN+rVV10. The polarisation by the tetragonal route, against spontaneous ones inferred from Y-doped HfO2 films: 12% off on 3 values (mark 20%). This met our marks. That polarisation, against √3 times the remanent one of (111) HfO2 films with Ce, Y or Zr: 2.1 times as large on 5 values (mark 20%); the changes are 46% off; 2 of 2 go the right way. This missed our marks. A remanent value counts only the part of a film that is polar and switches."], "members": [{"member": "Si", "r²SCAN+rVV10": 79.9, "r²SCAN": 81.3, "PBEsol": 79.0, "LDA": 78.8}, {"member": "Ge", "r²SCAN+rVV10": 77.0, "r²SCAN": 79.0, "PBEsol": 75.8, "LDA": 75.2}, {"member": "Ce", "r²SCAN+rVV10": 68.2, "r²SCAN": 69.7, "PBEsol": 68.2, "LDA": 68.3}, {"member": "Ti", "r²SCAN+rVV10": 68.3, "r²SCAN": 71.0, "PBEsol": 67.7, "LDA": 66.6}, {"member": "Sn", "r²SCAN+rVV10": 68.5, "r²SCAN": 70.8, "PBEsol": 68.2, "LDA": 67.6}, {"member": "C", "r²SCAN+rVV10": 71.2, "r²SCAN": 71.9, "PBEsol": 71.0, "LDA": 71.6}, {"member": "Te", "r²SCAN+rVV10": 69.7, "r²SCAN": 70.9, "PBEsol": 69.5, "LDA": 69.4}], "agreement": {"margin": 0.3, "all methods": {"on_each_member's_sign": {"agree": 7, "disagree": 0}, "on_each_pair's_order": {"agree": 16, "disagree": 2, "too_close_to_tell": 3}}, "r²SCAN against r²SCAN+rVV10": {"on_each_member's_sign": {"agree": 7, "disagree": 0}, "on_each_pair's_order": {"agree": 16, "disagree": 0, "too_close_to_tell": 5}, "mean_difference": 1.69, "mean_absolute_difference_as_percent_of_the_mean_size": 2.3, "mean_absolute_difference_in_changes_between_members_as_percent_of_their_mean_size": 15.9}, "PBEsol against r²SCAN+rVV10": {"on_each_member's_sign": {"agree": 7, "disagree": 0}, "on_each_pair's_order": {"agree": 18, "disagree": 0, "too_close_to_tell": 3}, "mean_difference": -0.486, "mean_absolute_difference_as_percent_of_the_mean_size": 0.7, "mean_absolute_difference_in_changes_between_members_as_percent_of_their_mean_size": 9.8}, "LDA against r²SCAN+rVV10": {"on_each_member's_sign": {"agree": 7, "disagree": 0}, "on_each_pair's_order": {"agree": 18, "disagree": 0, "too_close_to_tell": 3}, "mean_difference": -0.757, "mean_absolute_difference_as_percent_of_the_mean_size": 1.3, "mean_absolute_difference_in_changes_between_members_as_percent_of_their_mean_size": 19.9}}}]}